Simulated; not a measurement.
{"formula": "MnPt6Ga", "space_group": "P4/mmm", "property": "magnetocrystalline anisotropy and orbital moments", "method": {"name": "r²SCAN with spin–orbit coupling, in the projected form, by second variation, summed by tetrahedra", "program": "dft", "known_error": "On 20 ferromagnetic metals in our tests, given their measured structures and orders, it had the measured easy direction for 16 and the anisotropy constant within a factor of two for 10, but another order can reverse its sign. r²SCAN has no unique form for spins that can tilt. On 60 random magnets with small cells, in the DFT code but with smearing, older PAW data and coarser k-meshes, the spin–orbit part in its multicollinear form, which we trust less, differed from the projected form's by a median of 21%, and had the other sign for 6. In the projected form, second variation came within 10% of self-consistent runs for 56 of the 58 of those that had both."}, "notes": ["With so heavy an element, second variation can be a third off a self-consistent result.", "The anisotropy is for 0 K, and includes the dipolar energy. We haven't tested the orbital moments against measurements.", "An element's sites are numbered as they come in the structure.", "The remaining notes are on the crystal's structure and ground state.", "r²SCAN can give a metal moments that are too large, or that the real one lacks, and can choose the wrong order."], "caution": "Some of these results are doubtful; see the notes after them.", "structure": {"cell": {"a": 3.92, "c": 7.784}, "sites": [["Mn", "1a", 0, 0, 0], ["Pt", "1c", 0.5, 0.5, 0], ["Pt", "1d", 0.5, 0.5, 0.5], ["Pt", "4i", 0, 0.5, 0.2508], ["Ga", "1b", 0, 0, 0.5]], "relaxed_in": "r²SCAN", "starting_structure": "a calculated one from the Alexandria database"}, "values": {"anisotropy_constant_MJ_per_m3": 0.32, "anisotropy_energy_meV_per_magnetic_atom": 0.24, "easy_axis": "c", "direction_is_clear_of_the_k_point_error": false, "spin_magnetisation_T": 0.47, "orbital_moments_μB": {"spins along c": {"Mn": 0.025, "Pt1": 0.023, "Pt2": 0.002, "Pt3": 0.008}, "spins along [110]": {"Mn": 0.03, "Pt1": 0.01, "Pt2": 0.013, "Pt3": 0.003}}}, "ground_state": {"method": "r²SCAN", "program": "dft", "energy_above_hull_meV_per_atom": 19, "magnetic_order": "ferromagnetic"}, "notes_on_the_results": {"notes": ["Spin–orbit coupling is added to the collinear state by second variation. In r²SCAN the spin moments within atomic spheres are Mn 4.09, Pt1 0.17, Pt2 0.09, Pt3 0.13 μB.", "The easy axis comes out as c. Spins at right angles to it, along [110], cost 0.241 meV per magnetic atom more, so K = 0.323 MJ/m³, to within about 0.165 from the k-points and how they are summed. K is too near its error, so which direction is easier isn't settled.", "In meV per magnetic atom, the energy along [110] less that along c is made of +0.248 from spin–orbit coupling in second variation with smearing, +0.050 from removing the smearing and −0.057 from the dipolar fields between the atoms (without a sample's shape). Half the change in each element's spin–orbit energy is Mn +0.044, Pt +0.155, Ga +0.006. That splits what two elements cause together equally between them, and would add up to the first part if second order were exact.", "Orbital moments are means over a site's atoms, projected on orthogonalised (Löwdin) atomic orbitals, in second variation, and positive where parallel to the atom's spin.", "The anisotropy field 2|K|/M would be 1.73 T and the hardness 1.36, but no field, magnetic hardness or energy product is given as a value, since K's sign isn't settled.", "The dipolar part is summed over the spin density of the run without spin–orbit coupling. It leaves out each atom's field on itself, taking an atom to be all the points that lie nearest to it.", "In its projected form, r²SCAN sees the spin density only along the direction that is being tested, so a tilt of the spins away from that direction has no exchange field.", "The finest k-mesh has 11,664 points. The directions' energies are summed on it by tetrahedra, which have no smearing but converge more slowly with the k-mesh. The density, the spin and orbital moments and the elements' shares have a Gaussian smearing of 0.1 eV. The PAW data and the cutoff, of 627 eV, are the defaults of the DFT code."]}, "run_times": {"this_property": ["r²SCAN single point (8 atoms, 432 k-points, spin-polarised): 49 s on 4 vCPUs (Intel Xeon).", "NumPy and SciPy, dipolar sum over the spin density: 8 s on 4 vCPUs (Intel Xeon).", "r²SCAN single point with force-theorem magnetic anisotropy, continued from the converged state, 2 runs (8 atoms, 432 k-points, spin-polarised): 8.6 min (3,456-point k-mesh for the non-self-consistent bands) and 17 min (11,664-point k-mesh for the non-self-consistent bands) on 4 vCPUs (Intel Xeon).", "Together these used 1.8 vCPU-hours."]}}